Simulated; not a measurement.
{"formula": "Sc2WMn3", "space_group": "C2/m", "property": "altermagnetism and spin splitting", "method": {"name": "r²SCAN", "program": "dft", "known_error": "Its classing of a given order agreed with a second analysis for all 137 antiferromagnets in our tests, so it is as sure as the calculated order and structure."}, "notes": ["The values leave out spin–orbit coupling.", "The remaining notes are on the crystal's structure and ground state.", "r²SCAN can give a metal moments that are too large, or that the real one lacks, and can choose the wrong order.", "r²SCAN's large moments on Mn made several metals' volumes over 5% too large in our tests."], "caution": "The crystal's structure or ground state is in some doubt; see the notes after the results.", "structure": {"cell": {"a": 9.075, "b": 5.211, "c": 5.137, "beta": 124.13}, "sites": [["Sc", "4i", 0.3746, 0, 0.6264], ["W", "2a", 0, 0, 0], ["Mn", "2c", 0, 0, 0.5], ["Mn", "4e", 0.25, 0.25, 0]], "relaxed_in": "r²SCAN", "starting_structure": "a calculated one from the Alexandria database"}, "values": {"is_altermagnet": false, "largest_spin_moment_within_a_sphere_μB": 3.17}, "ground_state": {"method": "r²SCAN", "program": "dft", "energy_above_hull_meV_per_atom": 110, "magnetic_order": "antiferromagnetic"}, "notes_on_the_results": {"notes": ["In the calculated order, spins are opposed in all of the Mn2–Mn2 pairs at 2.61 Å and in half of the Mn1–Mn2 pairs at 2.63 Å. An element's sites are numbered as they come in the structure. The real crystal's pattern can be another.", "It isn't an altermagnet, since a translation takes one spin's atoms to the other's, which makes the two spins' bands the same at every k-point. None of the orders that were searched is one.", "The remaining notes are on the crystal's structure and ground state.", "A non-collinear magnetic order, of which none was calculated, is likely to be lower.", "In its magnetic order, a distortion shifts atoms by up to 0.06 Å, which is averaged out in the structure that is given."]}}